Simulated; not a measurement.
{"formula": "Ru2ZnB", "space_group": "Cmcm", "property": "optical response and colour of a metal", "method": {"name": "r²SCAN", "program": "dft", "known_error": "In our tests on 21 metals, its reflectance near 633 nm missed the measured one by 4 percentage points in the median, but by 19 to 28 in copper, TiN and AuAl₂, and in an earlier test by 38 in VN."}, "notes": ["The spectrum is that of independent particles, without local fields or spin–orbit coupling. The free electrons' damping isn't calculated, but taken as 0.1 eV. The transitions between bands are smeared by 0.1 eV, and their lifetimes, which would smooth peaks and dips, are left out.", "A reflectance is a flat surface's at normal incidence, and the colour is that of its mirror reflection in daylight. They and ε are means over polarisations. The film is free-standing and has that mean ε, and the sunlight is AM1.5G. The sphere is far smaller than the wavelength, and a value for a range is a mean over photon energy. The dip is the lowest clear local minimum from 390 to 750 nm, and its place is only rough.", "The lowest plasmon is taken as the first energy at which ε₁ rises through zero with an ε₂ under 2, or under 5 if that zero is sharp. The strongest peak of energy loss can lie far higher. Over 8 eV ε₁ often grazes zero, so the plasmon can be many eV wide, and another zero could have counted. Its energy hasn't been tested against measurement."], "values": {"unscreened_plasma_energy_of_free_electrons_eV": 4.55, "least_unscreened_plasma_energy_over_polarisations_eV": 2.79, "polarisation_of_plasmon_and_onset": "along c", "lowest_plasmon_eV": 15.71, "interband_onset_eV": null, "reflectance_percent": {"450 nm": 54, "550 nm": 56, "633 nm": 51, "650 nm": 50}, "permittivity_at_633_nm": {"ε1": 7.3, "ε2": 22}, "dip_in_reflectance": {"wavelength_nm": 720, "reflectance_percent": 48}, "interband_ε2": {"0.5 eV": 50, "0.75 eV": 34, "1 eV": 26, "1.25 eV": 23, "1.5 eV": 20, "2 eV": 21, "3 eV": 17, "5 eV": 9.5}, "colour_CIELAB": {"L*": 79, "a*": -4, "b*": 0, "C*": 4}, "sunlight_absorbed_by_an_opaque_piece_percent": 43, "daylight_through_a_10_nm_film_percent": 18, "width_of_hyperbolic_range_eV": 0.0, "absorption_of_a_small_sphere_in_water_um2_per_um3": {"400 to 700 nm": 11, "700 to 1350 nm": 6.2}, "mean_interband_ε2_from_800_to_2500_nm": 28}, "structure": {"cell": {"a": 2.878, "b": 11.087, "c": 5.891}, "sites": [["Ru", "8f", 0, 0.1478, 0.0023], ["Zn", "4c", 0, 0.5022, 0.25], ["B", "4c", 0, 0.2882, 0.25]], "relaxed_in": "r²SCAN", "starting_structure": "a calculated one from the Alexandria database"}, "ground_state": {"method": "r²SCAN", "program": "dft", "energy_above_hull_meV_per_atom": 17, "magnetic_order": "none"}, "notes_on_the_results": {"notes": ["The free electrons' plasma energy is 4.55 eV (5.0 along a, 2.8 along b and 5.4 along c). The plasmon is given for light polarised along c, where the crystal conducts best. That polarisation's ε₁ first rises through zero at 1.44 eV, but with an ε₂ of 11 that is too damped to count as a plasmon. The lowest zero that is sharp, or has little loss, is the plasmon at 15.71 eV.", "Up to 8 eV, the mean ε₂ of the transitions between bands has a local peak of 25 at 2.3 eV. For light polarised along c, the ε₂ of the transitions between bands is already over 1 at 0.3 eV, the lowest energy that is looked at, so no onset is given. A clear window, in which it stays under 1 just above the plasmon, is looked for only where the plasmon lies under 5 eV.", "At 633 nm, by axis, ε is 3.0 + 22i along a, 7.2 + 30i along b and 12 + 13i along c. Depending on the polarisation, it reflects 53% along a, 57% along b and 42% along c, a contrast of 15 points.", "The absorption of a small sphere of it in water has no strong, clear peak between 0.5 and 5 eV, but rises to 52 μm² per μm³ by 5 eV. The sphere's plasmon needs ε₁ near −3.5 and a small ε₂.", "From 5.75 eV to 7.08 eV, ε₁ is negative for one polarisation and positive for another, and that is the widest of several such stretches. But to count as hyperbolic it has to be larger in size than ε₂ in both, and no such range is 0.05 eV wide. Within that stretch it comes nearest at 6.06 eV, where ε is 1.8 + 7.8i along a, 0.23 + 6.9i along b and −2.2 + 10i along c."]}, "run_times": {"this_property": ["r²SCAN single point with independent-particle optics (8 atoms, 600 k-points, 300-point k-mesh for the optics, 99 bands, k·p interpolation between the k-points): 95 s on 4 vCPUs (AMD EPYC)."]}}